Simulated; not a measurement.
{"formula": "C19H11NO3", "space_group": "P-1", "property": "spin–orbit splittings at the band edges", "method": {"name": "r²SCAN with spin–orbit coupling", "program": "dft", "known_error": "In our tests on 11 semiconductors with no atom heavier than tellurium, r²SCAN's split-off energies were typically 5% under the measured ones (in Carrier and Wei, arXiv:cond-mat/0403409), while its gaps are usually too narrow, and its spin splittings have had only one test against measurement (Sakano et al., arXiv:1205.3005)."}, "notes": ["The bands, and so the gap, were made self-consistent with spin–orbit coupling, with no atom moved.", "The crystal has an inversion, which with time reversal keeps every level twofold, so no band's spins are split.", "Coordinates of k are in the reciprocal axes of the conventional cell.", "The remaining notes are on the crystal's structure and ground state.", "In a crystal of molecules, the gap in r²SCAN+rVV10 was typically 35 to 45% narrower than by G₀W₀ in our tests."], "values": {"r²SCAN_gap_without_the_coupling_eV": 2.22, "r²SCAN_gap_with_the_coupling_eV": 2.22, "valence_top_at": "near k = (−0.04, 0.33, 0.37)", "conduction_bottom_at": "zone-boundary point k = (0.5, 0.5, 0.5)", "valence_spin_splitting_meV": 0, "valence_spin_splitting_coefficient_α_eV_Å": 0, "conduction_spin_splitting_meV": 0, "conduction_spin_splitting_coefficient_α_eV_Å": 0}, "structure": {"cell": {"a": 7.094, "b": 9.607, "c": 10.305, "alpha": 70.12, "beta": 83.72, "gamma": 77.84}, "sites": [["C", "2i", 0.0638, 0.4459, 0.2974], ["C", "2i", 0.1271, 0.4692, 0.1604], ["C", "2i", 0.1581, 0.1008, 0.0782], ["C", "2i", 0.1697, 0.9626, 0.3269], ["C", "2i", 0.1766, 0.3442, 0.405], ["C", "2i", 0.1965, 0.106, 0.944], ["C", "2i", 0.2118, 0.9653, 0.1892], ["C", "2i", 0.2167, 0.832, 0.4354], ["C", "2i", 0.2897, 0.9735, 0.9179], ["C", "2i", 0.3044, 0.3867, 0.1349], ["C", "2i", 0.3058, 0.6976, 0.4102], ["C", "2i", 0.3069, 0.8285, 0.1641], ["C", "2i", 0.3344, 0.9514, 0.7845], ["C", "2i", 0.3442, 0.8386, 0.0239], ["C", "2i", 0.3502, 0.6952, 0.2777], ["C", "2i", 0.3571, 0.2649, 0.3789], ["C", "2i", 0.3933, 0.3732, 0.0027], ["C", "2i", 0.3972, 0.779, 0.8168], ["C", "2i", 0.4178, 0.2872, 0.2424], ["H", "2i", 0.0396, 0.5476, 0.0768], ["H", "2i", 0.0756, 0.4933, 0.6796], ["H", "2i", 0.0801, 0.1982, 0.1041], ["H", "2i", 0.0987, 0.0662, 0.3452], ["H", "2i", 0.1228, 0.3241, 0.5112], ["H", "2i", 0.156, 0.208, 0.8579], ["H", "2i", 0.186, 0.8317, 0.5409], ["H", "2i", 0.257, 0.6244, 0.8189], ["H", "2i", 0.3401, 0.5946, 0.4967], ["H", "2i", 0.4193, 0.5919, 0.2589], ["H", "2i", 0.4418, 0.1851, 0.463], ["O", "2i", 0.2344, 0.7352, 0.7878], ["O", "2i", 0.3126, 0.042, 0.6696], ["O", "2i", 0.3242, 0.4304, 0.8882], ["N", "2i", 0.4308, 0.7241, 0.9677]], "relaxed_in": "r²SCAN+rVV10", "starting_structure": "a measured one from the Crystallography Open Database"}, "ground_state": {"method": "r²SCAN+rVV10", "program": "dft", "energy_above_hull_meV_per_atom": 221, "magnetic_order": "none"}, "notes_on_the_results": {"notes": ["Without the coupling, neither edge is a threefold level that lies clear of the other bands, so no split-off energy is given.", "The remaining notes are on the crystal's structure and ground state.", "Its volume ends 6% smaller than in the measured structure from which it began. The calculation leaves out thermal and zero-point expansion."]}, "run_times": {"this_property": ["r²SCAN single point, 2 runs (68 atoms): 9 s (18 k-points) and 21 s (60 k-points) on 16 vCPUs (Intel Xeon).", "r²SCAN single point with band energies, 2 runs (68 atoms, 18 k-points): 26 s (bands at 77 k-points) and 32 s (bands at 39 k-points) on 16 vCPUs (Intel Xeon).", "r²SCAN+SOC single point with band energies (68 atoms, 18 k-points, with a search for the band edges over many further k-points): 52 s on 16 vCPUs (Intel Xeon).", "Together these used 37 vCPU-minutes."]}}